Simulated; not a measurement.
{"series": "CH3C(C)CH2* → CH2C(C)CH2* + H*, on the clean faces of conductors", "what_changes": "the face", "about": "These values are gathered from the members' own records, and the series may have further members that aren't given here. A pair of members is compared in the methods that have both. The methods disagree on it if two put it in opposite orders, each by more than any stated margin, and it's otherwise too close to tell if one is within that margin. Signs are counted likewise. A percentage is null where the mean size is within the margin. Agreement between methods doesn't show that they're right.", "quantities": [{"quantity": "the reaction's energy, in eV", "methods_and_checks": ["Plane-wave PAW DFT. rev-vdW-DF2 made the structures and vibrations, from starts that learned potentials proposed, and r²SCAN+rVV10, optB88-vdW and RPBE are single points on those structures. optB88-vdW is close kin to rev-vdW-DF2, so their agreement shows little, and RPBE has no dispersion, so it binds large fragments too weakly. A star marks what is adsorbed. Each fragment is alone in its cell on a clean face, where a film that grows is crowded and rough. Energies are electronic, with no zero-point energy unless they say so. Against 9 binding energies of H, O and small molecules on Ru, Rh and Ir, derived from measurements, the mean absolute error was 0.33 eV (29% of the mean size) in rev-vdW-DF2, 0.49 (43%) in r²SCAN+rVV10, 0.33 (29%) in optB88-vdW and 0.29 (25%) in RPBE. In rev-vdW-DF2, all of them were too strong. RPBE's error is mostly that of NH₃ and two alkanes, which it binds too weakly or not at all. In rev-vdW-DF2, 7 differences between them of over 0.2 eV (0.61 on average) were 25% off, and 100% had the right sign. So rev-vdW-DF2 missed our pass mark (0.2 eV and 25%, with differences under 50% off and 85% right in sign). Trends between faces are barely tested. No measured case had a halogen, a precursor or a large ligand, or was on Mo or a compound."], "members": [{"member": "Al₃Ta(110)", "rev-vdW-DF2": 0.47, "r²SCAN+rVV10": 0.54, "optB88-vdW": 0.45, "RPBE": 0.54}, {"member": "D0₂₃-ZrAl₃(110)", "rev-vdW-DF2": -0.01, "r²SCAN+rVV10": -0.02, "optB88-vdW": -0.01, "RPBE": 0.09}, {"member": "β-Mo₂N(001)", "rev-vdW-DF2": -0.52, "r²SCAN+rVV10": -0.53, "optB88-vdW": -0.45, "RPBE": -0.38}], "agreement": {"margin": 0.05, "all methods but RPBE": {"on_each_member's_sign": {"agree": 2, "disagree": 0, "too_close_to_tell": 1}, "on_each_pair's_order": {"agree": 3, "disagree": 0}}, "all methods": {"on_each_member's_sign": {"agree": 2, "disagree": 0, "too_close_to_tell": 1}, "on_each_pair's_order": {"agree": 3, "disagree": 0}}, "r²SCAN+rVV10 against rev-vdW-DF2": {"on_each_member's_sign": {"agree": 2, "disagree": 0, "too_close_to_tell": 1}, "on_each_pair's_order": {"agree": 3, "disagree": 0}, "mean_difference": 0.0167, "mean_absolute_difference_as_percent_of_the_mean_size": 9.0, "mean_absolute_difference_in_changes_between_members_as_percent_of_their_mean_size": 8.1}, "optB88-vdW against rev-vdW-DF2": {"on_each_member's_sign": {"agree": 2, "disagree": 0, "too_close_to_tell": 1}, "on_each_pair's_order": {"agree": 3, "disagree": 0}, "mean_difference": 0.0167, "mean_absolute_difference_as_percent_of_the_mean_size": 9.0, "mean_absolute_difference_in_changes_between_members_as_percent_of_their_mean_size": 9.1}, "RPBE against rev-vdW-DF2": {"on_each_member's_sign": {"agree": 2, "disagree": 0, "too_close_to_tell": 1}, "on_each_pair's_order": {"agree": 3, "disagree": 0}, "mean_difference": 0.103, "mean_absolute_difference_as_percent_of_the_mean_size": 31.0, "mean_absolute_difference_in_changes_between_members_as_percent_of_their_mean_size": 7.1}}}, {"quantity": "the barrier, as the rise from the reactants to the highest of them, the top and the products, in eV", "methods_and_checks": ["Plane-wave PAW DFT. rev-vdW-DF2 made the structures and vibrations, from starts that learned potentials proposed, and r²SCAN+rVV10, optB88-vdW and RPBE are single points on those structures. optB88-vdW is close kin to rev-vdW-DF2, so their agreement shows little, and RPBE has no dispersion, so it binds large fragments too weakly. A star marks what is adsorbed. Each fragment is alone in its cell on a clean face, where a film that grows is crowded and rough. Energies are electronic, with no zero-point energy unless they say so. Against 15 barriers of small molecules on Ru, Rh, Ir and NiAl, derived from measurements (three are those of functionals that match molecular beams, one of them RPBE), the mean absolute error was 0.41 eV (46% of the mean size) in rev-vdW-DF2, 0.50 (55%) in r²SCAN+rVV10, 0.35 (39%) in optB88-vdW and 0.16 (18%) in RPBE. On average rev-vdW-DF2 put the 7 from the gas 0.56 eV (77%) too low, the 5 splittings on the surface 0.29 eV (31%) too low and the 3 recombinations 0.28 eV (22%) too high. In rev-vdW-DF2, 29 differences between them of over 0.2 eV (0.87 on average) were 58% off, and 86% had the right sign. So rev-vdW-DF2 missed our pass mark (0.2 eV and 25%, with differences under 50% off and 85% right in sign). RPBE met it. Trends between faces are barely tested. No measured case had a halogen, a precursor or a large ligand, or was on Mo or a silicide."], "members": [{"member": "Al₃Ta(110)", "rev-vdW-DF2": 1.32, "r²SCAN+rVV10": 1.5, "optB88-vdW": 1.3, "RPBE": 1.34}, {"member": "D0₂₃-ZrAl₃(110)", "rev-vdW-DF2": 1.1, "r²SCAN+rVV10": 1.13, "optB88-vdW": 1.16, "RPBE": 1.18}, {"member": "β-Mo₂N(001)", "rev-vdW-DF2": 0.37, "r²SCAN+rVV10": 0.41, "optB88-vdW": 0.43, "RPBE": 0.47}], "agreement": {"margin": 0.05, "all methods but RPBE": {"on_each_member's_sign": {"agree": 3, "disagree": 0}, "on_each_pair's_order": {"agree": 3, "disagree": 0}}, "all methods": {"on_each_member's_sign": {"agree": 3, "disagree": 0}, "on_each_pair's_order": {"agree": 3, "disagree": 0}}, "r²SCAN+rVV10 against rev-vdW-DF2": {"on_each_member's_sign": {"agree": 3, "disagree": 0}, "on_each_pair's_order": {"agree": 3, "disagree": 0}, "mean_difference": 0.0833, "mean_absolute_difference_as_percent_of_the_mean_size": 9.0, "mean_absolute_difference_in_changes_between_members_as_percent_of_their_mean_size": 15.8}, "optB88-vdW against rev-vdW-DF2": {"on_each_member's_sign": {"agree": 3, "disagree": 0}, "on_each_pair's_order": {"agree": 3, "disagree": 0}, "mean_difference": 0.0333, "mean_absolute_difference_as_percent_of_the_mean_size": 5.0, "mean_absolute_difference_in_changes_between_members_as_percent_of_their_mean_size": 8.4}, "RPBE against rev-vdW-DF2": {"on_each_member's_sign": {"agree": 3, "disagree": 0}, "on_each_pair's_order": {"agree": 3, "disagree": 0}, "mean_difference": 0.0667, "mean_absolute_difference_as_percent_of_the_mean_size": 7.2, "mean_absolute_difference_in_changes_between_members_as_percent_of_their_mean_size": 8.4}}}]}